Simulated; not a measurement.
{"formula": "Pd", "space_group": "Fm-3m", "property": "sound speeds, the Debye temperature, and rough estimates of the thermal conductivity", "method": {"name": "Christoffel's equation for sound, starting from the crystal as relaxed in revPBE+D3", "program": "dft", "run_in": "revPBE+D3", "by_quantity": ["Debye temperature, longitudinal speed of sound, transverse speed of sound: revPBE+D3, from the elastic constants"], "in_general": "The elastic constants, from strained cells in the ground state's own method, give the speeds and the Debye temperature. Cahill's model gives the conductivity of a glass, and Slack's formula a rough one for the crystal, with no scattering calculated and the anharmonicity guessed from Poisson's ratio. In our test on 51 measured crystals, with r²SCAN's elastic constants, Slack's was typically off by a factor of 2.6, either way. The ground state's own program gives the stresses. Our own scripts fit the elastic constants to them, and apply the published formulas."}, "structure": {"cell": {"a": 3.865}, "sites": [["Pd", "4a", 0, 0, 0]], "relaxed_in": "revPBE+D3", "starting_structure": "a measured one from the Crystallography Open Database"}, "values": {"longitudinal_sound_speed_of_a_polycrystal_in_km/s": 4.77, "shear_sound_speed_of_a_polycrystal_in_km/s": 2.15, "Debye_mean_of_the_sound_speeds_in_km/s": 2.39, "highest_sound_speed_in_any_direction_in_km/s": 5.05, "lowest_sound_speed_in_any_direction_in_km/s": 1.62, "acoustic_impedance_of_a_polycrystal_in_MRayl": 58.4, "Debye_temperature_from_the_elastic_constants_in_K": 293, "least_lattice_thermal_conductivity_at_300_K_by_Cahill's_model_in_W/(m_K)": 0.78, "lattice_thermal_conductivity_at_300_K_by_Slack's_formula_in_W/(m_K)": null}, "notes_on_the_results": {"notes": ["Sound, from the elastic constants by the DFT code's revPBE+D3: in a polycrystal 4.77 km/s lengthwise and 2.15 in shear, from a bulk modulus of 203 GPa, a shear modulus of 56.4 GPa and a density of 12.24 g/cm³. Its acoustic impedance is 58.4 MRayl.", "The three waves' speeds in km/s are 4.48, 2.59 and 2.59 along a. Over all directions they range from 1.62 to 5.05.", "Debye temperature: 293 K, from a mean speed of 2.39 km/s, which is over the single crystal's directions and weights the slowest waves most.", "Cahill's model gives 0.78 W/(m K) at 300 K for the conductivity that its lattice would have as a glass, which is roughly the least that it could have.", "In revPBE+D3 it is a metal, whose electrons carry and scatter heat, so Slack's estimate is left out."]}, "run_times": {"this_calculation": ["revPBE+D3 relaxation in a fixed cell for the elastic constants, 2 runs (1 atom, 30×30×30 k-mesh, 1 step): 7 to 9 s each on 4 vCPUs (AMD EPYC)."]}}